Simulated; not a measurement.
{"material": "Os(0001) on TaN-ended TaN(0001) (ε-TaN structure)", "family": "metal films on conducting carbides and nitrides", "design": {"metal": "Os(0001)", "substrate": "epsilon-TaN(0001):TaN"}, "interface": "Os(0001) on TaN-ended TaN(0001) (ε-TaN structure)", "metal_structure": "hcp", "model": "A clean film on a clean face, at 0 K. It is strained to a common cell with at least six of its atoms to a layer, and never to a smaller one or a multiple of that, even where the two lattices match, so it usually meets the face at many different sites. The work of adhesion is the work to part them, or twice the metal's surface energy if that is less. The contact angle follows from it by the Young–Dupré equation.", "method": "r²SCAN+rVV10 with PAW at 450 eV, in the DFT code. The learned potential PET-MAD searched for the face's reconstruction and the film's placing, and DFT relaxed the lowest that it found, with the ceramic's lower half held and the film's outer layers rigid. There is no dipole correction. Each material's crystal and surface energy, and an insulator's band edges, were calculated once beforehand, and aren't among this design's timed runs.", "check_against_measurements": {"summary": "The work of adhesion was compared with published wetting, mostly read at second hand (Samsonov 1980, Xiao 1996, Nicholas 1998, Frage 2002, and others). Nearly all is of liquid drops, whose works were divided by 0.78, the median ratio of the liquids' measured tensions to the calculated surface energies. Only six pairs on these crystals were scored, too few for a verdict. Changes between Ag, Cu, Co and Ni on TiN were 0.89 J/m² off, against 1.68 for predicting none. The one change of substrate was 2.7 J/m² off, against a single doubtful angle for Co on ZrN, so the least change is supported only for a change of metal. On TiN and TiC, Ag, Cu, Co and Sn came out 0.5 to 1.2 J/m² too high. Pairs that reacted in the laboratory or were disputed were left out, though some are allowed here, such as Co on TiC. The angle was not scored, and the height is unchecked. Those six are all on the rock salt structure. Two that were found later, Cu on Mo₂C and Ag on Ti₂SnC, were missed by 0.1 and 0.2 J/m². The second was calculated to wet fully, so its value is just twice silver's surface energy. The other structures are unchecked, as are films of Sb, Bi and compounds.", "properties": {"work of adhesion": {"bar": "missed, with an error in a change of 1.30 J/m² where at most 0.45 was allowed, on 4 independent changes where 8 were needed", "least_change_taken_as_resolved": "1.5 J/m²"}}}, "warnings": ["This face's ending names its highest atoms, or an ionic crystal's highest cation, which needn't make up its whole outer plane."], "work_of_adhesion_J_per_m2": 3.1, "work_to_part_J_per_m2": 3.1, "work_to_part_before_sides_relax_J_per_m2": 4.09, "work_to_part_by_PET_MAD_J_per_m2": 2.24, "given_back_as_sides_relax_J_per_m2": {"film": 0.44, "ceramic": 0.55}, "contact_angle_degrees": 99, "metal_surface_energy_J_per_m2": 3.64, "ceramic_surface_energy_mean_of_both_faces_J_per_m2": 3.96, "first_layer_above_highest_ceramic_atom_angstrom": 2.03, "first_layer_to_nearest_ceramic_atom": {"Os–Ta": {"least_angstrom": 2.48, "mean_angstrom": 2.98, "film_atoms": 18, "film_atoms_near_the_least": 5, "near_means_within_angstrom": 0.35}, "Os–N": {"least_angstrom": 2.04, "mean_angstrom": 2.28, "film_atoms": 18, "film_atoms_near_the_least": 15, "near_means_within_angstrom": 0.35}}, "in_the_top_angstrom_of_a_cell_of_the_bare_face": "1 Ta and 3 N", "area_angstrom2": 116.6, "film_principal_strains": [0.0645, -0.0574], "angle_as_laid_between_film_shortest_in_plane_bond_and_face_shortest_repeat_degrees": 0.0, "k_mesh": [5, 1, 1], "crystals": ["TaN is indexed in P-62m, with a = 5.189 Å, c = 2.904 Å, as DFT relaxed it. It started from the Crystallography Open Database's entry 2106407, which PET-MAD relaxed first."], "structure_relaxed_by_PET_MAD": {"cell_angstrom": [[5.189, 0.0, 0.0], [2.594, 22.469, 0.0], [0.0, 0.0, 26.791]], "elements": ["Ta", "Ta", "Ta", "Ta", "Ta", "N", "N", "N", "N", "N", "N", "N", "N", "N", "N", "N", "N", "N", "N", "N", "Ta", "Ta", "Ta", "Ta", "Ta", "Ta", "Ta", "Ta", "Ta", "Ta", "Ta", "Ta", "Ta", "Ta", "Ta", "N", "N", "N", "N", "N", "N", "N", "N", "N", "N", "N", "N", "N", "N", "N", "Ta", "Ta", "Ta", "Ta", "Ta", "Ta", "Ta", "Ta", "Ta", "Ta", "Ta", "Ta", "Ta", "Ta", "Ta", "N", "N", "N", "N", "N", "N", "N", "N", "N", "N", "N", "N", "N", "N", "N", "Ta", "Ta", "Ta", "Ta", "Ta", "Ta", "Ta", "Ta", "Ta", "Ta", "Os", "Os", "Os", "Os", "Os", "Os", "Os", "Os", "Os", "Os", "Os", "Os", "Os", "Os", "Os", "Os", "Os", "Os", "Os", "Os", "Os", "Os", "Os", "Os", "Os", "Os", "Os", "Os", "Os", "Os", "Os", "Os", "Os", "Os", "Os", "Os", "Os", "Os", "Os", "Os", "Os", "Os", "Os", "Os", "Os", "Os", "Os", "Os", "Os", "Os", "Os", "Os", "Os", "Os", "Os", "Os", "Os", "Os", "Os", "Os", "Os", "Os", "Os", "Os", "Os", "Os", "Os", "Os", "Os", "Os", "Os", "Os"], "positions_angstrom": [[2.558, 13.469, 12.62], [5.165, 18.04, 12.633], [5.378, -0.156, 12.698], [2.652, 4.724, 12.713], [5.072, 8.871, 12.623], [4.581, 13.48, 12.668], [7.203, 18.03, 12.677], [2.166, 0.102, 12.644], [4.613, 4.351, 12.67], [1.904, 8.954, 12.675], [4.135, 10.658, 12.66], [6.764, 15.253, 12.674], [4.159, 19.871, 12.691], [4.487, 1.597, 12.718], [1.36, 6.288, 12.681], [1.543, 11.709, 12.672], [4.183, 16.272, 12.662], [6.744, 20.72, 12.672], [1.796, 2.912, 12.63], [3.971, 7.046, 12.693], [2.548, 10.451, 11.327], [5.181, 14.988, 11.328], [2.597, 19.501, 11.322], [2.746, 1.54, 11.343], [5.101, 5.94, 11.307], [5.153, 11.965, 11.327], [2.586, 16.506, 11.327], [5.228, 21.01, 11.301], [5.302, 2.963, 11.342], [2.478, 7.469, 11.317], [2.581, 13.478, 9.787], [5.185, 17.994, 9.788], [0.048, -0.016, 9.764], [2.603, 4.522, 9.754], [5.146, 8.956, 9.784], [4.606, 13.481, 9.816], [7.21, 17.985, 9.807], [2.068, 0.04, 9.815], [4.621, 4.452, 9.804], [1.982, 8.986, 9.801], [4.163, 10.723, 9.814], [6.769, 15.239, 9.812], [4.177, 19.752, 9.804], [4.254, 1.73, 9.817], [1.536, 6.242, 9.794], [1.566, 11.723, 9.814], [4.177, 16.237, 9.814], [6.78, 20.725, 9.79], [1.657, 2.763, 9.824], [4.122, 7.201, 9.806], [2.594, 10.486, 8.369], [5.189, 14.979, 8.369], [2.594, 19.473, 8.369], [2.594, 1.498, 8.369], [5.189, 5.992, 8.369], [5.189, 11.984, 8.369], [2.594, 16.477, 8.369], [5.189, 20.971, 8.369], [5.189, 2.996, 8.369], [2.594, 7.49, 8.369], [2.594, 13.482, 6.877], [5.189, 17.976, 6.877], [5.189, 0.001, 6.877], [2.594, 4.494, 6.877], [5.189, 8.988, 6.877], [4.623, 13.482, 6.921], [7.217, 17.976, 6.921], [2.028, 0.001, 6.921], [4.623, 4.495, 6.921], [2.028, 8.988, 6.921], [4.174, 10.745, 6.923], [6.769, 15.239, 6.923], [4.174, 19.732, 6.923], [4.174, 1.757, 6.923], [1.58, 6.251, 6.923], [1.58, 11.725, 6.92], [4.174, 16.219, 6.92], [6.768, 20.713, 6.92], [1.58, 2.737, 6.92], [4.174, 7.231, 6.92], [2.595, 10.487, 5.5], [5.19, 14.981, 5.5], [2.595, 19.475, 5.5], [2.595, 1.499, 5.5], [5.19, 5.993, 5.5], [5.187, 11.984, 5.5], [2.592, 16.478, 5.5], [5.187, 20.972, 5.5], [5.187, 2.997, 5.5], [2.592, 7.49, 5.5], [12.853, 23.802, 14.862], [10.331, 23.089, 14.608], [9.599, 25.672, 14.671], [12.308, 26.397, 14.755], [11.382, 28.889, 14.758], [10.01, 31.157, 14.776], [13.975, 28.595, 14.734], [12.648, 31.089, 15.054], [11.543, 33.478, 14.751], [10.224, 36.02, 15.069], [14.142, 33.682, 14.766], [12.79, 35.942, 14.769], [11.734, 38.495, 14.766], [10.39, 40.752, 14.755], [14.306, 38.33, 14.74], [13.046, 40.946, 15.062], [11.83, 43.132, 14.737], [14.444, 43.285, 14.746], [9.29, 22.591, 16.866], [11.909, 22.449, 16.899], [10.944, 24.897, 16.729], [13.541, 25.315, 16.938], [12.512, 27.819, 16.876], [11.254, 30.19, 17.012], [9.923, 27.558, 16.851], [13.92, 30.067, 16.989], [12.742, 32.714, 16.986], [11.538, 35.065, 16.996], [10.14, 32.687, 16.902], [14.077, 35.069, 17.004], [12.972, 37.569, 16.907], [11.73, 39.998, 16.993], [10.391, 37.693, 16.989], [14.374, 40.034, 17.006], [13.18, 42.663, 16.997], [10.573, 42.47, 16.896], [13.417, 23.483, 19.135], [10.823, 23.483, 19.135], [9.67, 25.98, 19.135], [12.264, 25.98, 19.135], [11.111, 28.476, 19.135], [9.958, 30.973, 19.135], [13.706, 28.476, 19.135], [12.553, 30.973, 19.135], [11.4, 33.469, 19.135], [10.246, 35.966, 19.135], [13.994, 33.469, 19.135], [12.841, 35.966, 19.135], [11.688, 38.462, 19.135], [10.535, 40.959, 19.135], [14.282, 38.462, 19.135], [13.129, 40.959, 19.135], [11.976, 43.455, 19.135], [14.57, 43.455, 19.135], [9.478, 22.651, 21.291], [12.072, 22.651, 21.291], [10.919, 25.147, 21.291], [13.514, 25.147, 21.291], [12.36, 27.644, 21.291], [11.207, 30.14, 21.291], [9.766, 27.644, 21.291], [13.802, 30.14, 21.291], [12.649, 32.637, 21.291], [11.496, 35.134, 21.291], [10.054, 32.637, 21.291], [14.09, 35.134, 21.291], [12.937, 37.63, 21.291], [11.784, 40.127, 21.291], [10.342, 37.63, 21.291], [14.378, 40.127, 21.291], [13.225, 42.623, 21.291], [10.631, 42.623, 21.291]]}, "structure_relaxed_by_DFT": {"cell_angstrom": [[5.189, 0.0, 0.0], [2.594, 22.469, 0.0], [0.0, 0.0, 26.791]], "elements": ["Ta", "Ta", "Ta", "Ta", "Ta", "N", "N", "N", "N", "N", "N", "N", "N", "N", "N", "N", "N", "N", "N", "N", "Ta", "Ta", "Ta", "Ta", "Ta", "Ta", "Ta", "Ta", "Ta", "Ta", "Ta", "Ta", "Ta", "Ta", "Ta", "N", "N", "N", "N", "N", "N", "N", "N", "N", "N", "N", "N", "N", "N", "N", "Ta", "Ta", "Ta", "Ta", "Ta", "Ta", "Ta", "Ta", "Ta", "Ta", "Ta", "Ta", "Ta", "Ta", "Ta", "N", "N", "N", "N", "N", "N", "N", "N", "N", "N", "N", "N", "N", "N", "N", "Ta", "Ta", "Ta", "Ta", "Ta", "Ta", "Ta", "Ta", "Ta", "Ta", "Os", "Os", "Os", "Os", "Os", "Os", "Os", "Os", "Os", "Os", "Os", "Os", "Os", "Os", "Os", "Os", "Os", "Os", "Os", "Os", "Os", "Os", "Os", "Os", "Os", "Os", "Os", "Os", "Os", "Os", "Os", "Os", "Os", "Os", "Os", "Os", "Os", "Os", "Os", "Os", "Os", "Os", "Os", "Os", "Os", "Os", "Os", "Os", "Os", "Os", "Os", "Os", "Os", "Os", "Os", "Os", "Os", "Os", "Os", "Os", "Os", "Os", "Os", "Os", "Os", "Os", "Os", "Os", "Os", "Os", "Os", "Os"], "positions_angstrom": [[2.562, 13.484, 12.526], [5.206, 17.987, 12.553], [5.303, -0.073, 12.596], [2.62, 4.604, 12.614], [5.121, 8.978, 12.538], [4.599, 13.489, 12.63], [7.244, 18.016, 12.63], [2.116, 0.044, 12.617], [4.596, 4.406, 12.636], [1.952, 8.963, 12.636], [4.107, 10.732, 12.622], [6.75, 15.271, 12.627], [4.214, 19.799, 12.644], [4.36, 1.642, 12.722], [1.462, 6.242, 12.637], [1.53, 11.707, 12.63], [4.174, 16.238, 12.627], [6.796, 20.726, 12.631], [1.696, 2.851, 12.633], [4.073, 7.171, 12.669], [2.549, 10.466, 11.31], [5.182, 14.984, 11.31], [2.629, 19.495, 11.314], [2.683, 1.537, 11.348], [5.124, 5.965, 11.326], [5.152, 11.985, 11.313], [2.599, 16.498, 11.312], [5.237, 20.991, 11.299], [5.251, 2.965, 11.337], [2.523, 7.477, 11.324], [2.581, 13.481, 9.751], [5.195, 17.985, 9.756], [0.034, -0.001, 9.766], [2.598, 4.506, 9.748], [5.16, 8.972, 9.757], [4.616, 13.482, 9.805], [7.23, 17.982, 9.806], [2.068, 0.022, 9.816], [4.625, 4.474, 9.809], [2.006, 8.981, 9.803], [4.156, 10.744, 9.807], [6.764, 15.25, 9.803], [4.186, 19.749, 9.797], [4.208, 1.749, 9.817], [1.55, 6.25, 9.807], [1.561, 11.718, 9.806], [4.175, 16.222, 9.806], [6.789, 20.715, 9.8], [1.614, 2.746, 9.823], [4.14, 7.208, 9.809], [2.594, 10.486, 8.369], [5.189, 14.979, 8.369], [2.594, 19.473, 8.369], [2.594, 1.498, 8.369], [5.189, 5.992, 8.369], [5.189, 11.984, 8.369], [2.594, 16.477, 8.369], [5.189, 20.971, 8.369], [5.189, 2.996, 8.369], [2.594, 7.49, 8.369], [2.594, 13.482, 6.877], [5.189, 17.976, 6.877], [5.189, 0.001, 6.877], [2.594, 4.494, 6.877], [5.189, 8.988, 6.877], [4.623, 13.482, 6.921], [7.217, 17.976, 6.921], [2.028, 0.001, 6.921], [4.623, 4.495, 6.921], [2.028, 8.988, 6.921], [4.174, 10.745, 6.923], [6.769, 15.239, 6.923], [4.174, 19.732, 6.923], [4.174, 1.757, 6.923], [1.58, 6.251, 6.923], [1.58, 11.725, 6.92], [4.174, 16.219, 6.92], [6.768, 20.713, 6.92], [1.58, 2.737, 6.92], [4.174, 7.231, 6.92], [2.595, 10.487, 5.5], [5.19, 14.981, 5.5], [2.595, 19.475, 5.5], [2.595, 1.499, 5.5], [5.19, 5.993, 5.5], [5.187, 11.984, 5.5], [2.592, 16.478, 5.5], [5.187, 20.972, 5.5], [5.187, 2.997, 5.5], [2.592, 7.49, 5.5], [12.892, 23.726, 14.877], [10.404, 23.075, 14.507], [9.561, 25.652, 14.673], [12.27, 26.36, 14.693], [11.319, 28.821, 14.742], [9.954, 31.154, 14.725], [13.943, 28.513, 14.693], [12.582, 30.99, 14.963], [11.538, 33.41, 14.711], [10.204, 35.98, 15.0], [14.14, 33.691, 14.721], [12.75, 35.932, 14.727], [11.726, 38.495, 14.719], [10.334, 40.716, 14.703], [14.298, 38.3, 14.721], [12.979, 40.971, 14.987], [11.835, 43.198, 14.742], [14.47, 43.267, 14.71], [9.329, 22.614, 16.805], [11.91, 22.45, 16.864], [10.942, 24.915, 16.693], [13.531, 25.276, 16.902], [12.432, 27.753, 16.828], [11.209, 30.175, 16.941], [9.845, 27.536, 16.847], [13.856, 30.024, 16.917], [12.703, 32.627, 16.9], [11.504, 35.034, 16.929], [10.095, 32.66, 16.849], [14.055, 35.072, 16.934], [12.936, 37.564, 16.852], [11.701, 39.997, 16.918], [10.356, 37.643, 16.92], [14.327, 40.026, 16.912], [13.181, 42.637, 16.938], [10.566, 42.484, 16.859], [13.383, 23.46, 19.033], [10.789, 23.46, 19.033], [9.636, 25.956, 19.033], [12.23, 25.956, 19.033], [11.077, 28.453, 19.033], [9.924, 30.95, 19.033], [13.672, 28.453, 19.033], [12.518, 30.95, 19.033], [11.365, 33.446, 19.033], [10.212, 35.943, 19.033], [13.96, 33.446, 19.033], [12.807, 35.943, 19.033], [11.654, 38.439, 19.033], [10.5, 40.936, 19.033], [14.248, 38.439, 19.033], [13.095, 40.936, 19.033], [11.942, 43.432, 19.033], [14.536, 43.432, 19.033], [9.443, 22.628, 21.188], [12.038, 22.628, 21.188], [10.885, 25.124, 21.188], [13.479, 25.124, 21.188], [12.326, 27.621, 21.188], [11.173, 30.117, 21.188], [9.732, 27.621, 21.188], [13.768, 30.117, 21.188], [12.614, 32.614, 21.188], [11.461, 35.11, 21.188], [10.02, 32.614, 21.188], [14.056, 35.11, 21.188], [12.903, 37.607, 21.188], [11.75, 40.104, 21.188], [10.308, 37.607, 21.188], [14.344, 40.104, 21.188], [13.191, 42.6, 21.188], [10.596, 42.6, 21.188]]}, "run_times": ["search of a film's placings with PET-MAD (162 atoms): 165 s on 16 vCPUs (AMD EPYC).", "r²SCAN+rVV10 relaxation of a slab, 5 runs (72 to 162 atoms): 56 to 650 s each on 16 vCPUs (AMD EPYC, Intel Xeon)."]}